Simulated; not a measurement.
{"formula": "SrY2O4", "space_group": "Pnma", "property": "point defect", "of": {"defect": "F on O's site", "site": ["O", "4c", 0.4853, 0.25, 0.2839]}, "method": {"name": "HSE06 supercell at one k-point, with the atoms relaxed from where r²SCAN left them after a search in PBEsol, and corrected for its size, with r²SCAN's changes of energy in a larger supercell of 168 atoms", "program": "VASP 6.6.1, with our DFT code for the band gap and the permittivities, and pydefect 0.10.1 for the correction", "known_error": "Twenty donors' levels were 0.13 eV from measured ones on average, but the eight deeper than 0.1 eV were 0.3 off and the worst 1.2; those tests had no larger supercell and no relaxation in the hybrid."}, "notes": ["Only the nearest neighbours are listed, so longer bonds may be left out. An element's sites are numbered in the order in which the structure lists them.", "The remaining notes are on the crystal's structure and ground state.", "The gap in r²SCAN is typically 20 to 30% too narrow, by our tests."], "caution": "Some of these results are doubtful; see the notes after them.", "values": {"host_band_gap_eV": 5.34, "stable_charges": [1, 0], "further_charges_may_be_stable": true, "transition_levels": [{"charges": "+1/0", "above_valence_band_eV": null, "below_conduction_band_eV": null}]}, "structure": {"cell": {"a": 10.072, "b": 3.409, "c": 11.92}, "sites": [["Sr", "4c", 0.2472, 0.25, 0.1496], ["Y", "4c", 0.0769, 0.25, 0.3879], ["Y", "4c", 0.0771, 0.25, 0.8895], ["O", "4c", 0.075, 0.25, 0.5773], ["O", "4c", 0.2886, 0.25, 0.8249], ["O", "4c", 0.3742, 0.25, 0.5199], ["O", "4c", 0.4853, 0.25, 0.2839]], "relaxed_in": "r²SCAN", "starting_structure": "a measured one from the Crystallography Open Database"}, "ground_state": {"method": "r²SCAN", "program": "our DFT code", "energy_above_hull_meV_per_atom": 0, "magnetic_order": "none"}, "notes_on_the_results": {"notes": ["Charges from +1 to −1 were calculated, in a supercell of 84 atoms whose images lie 10.1 Å apart. There, at one mean-value k-point, away from Γ, VASP relaxed 40 defect structures with PBEsol, and then, with r²SCAN, the best at each charge that the defect held. A relaxation stops, often at its first step in the second functional, once it is predicted to gain under 4 meV more in the first or 8 meV in the second, and that gain is counted. One that runs out of steps may have up to 50 meV left. The size correction (after Kumagai and Oba) uses a static permittivity of 17 to 22 by axis. Each of three sites of O had its own search through the charges. The numbers here are for the site O4, on which the defect costs least in r²SCAN, to within 0.05 eV, at a charge of 0. Of the four sites that O has, only three were calculated.", "VASP then relaxed the perfect cell and two of the defect's structures in HSE06, on the same lattice. The perfect cell's atoms moved by up to 0.02 Å, which gained 0.03 eV, and the defect's structures were given the same moves beforehand. The valence-band top is the perfect cell's highest level, moved by r²SCAN's step from its k-point to the true top. The gap of 5.34 eV is HSE06's by our DFT code on r²SCAN's structure, plus the 0.03 eV by which relaxing widened it at the cell's k-point.", "With r²SCAN, VASP also relaxed the states that are stable or nearly so in a larger supercell, of 168 atoms whose images lie 14.4 Å apart, and corrected them likewise. That changed their energies by −0.01 eV at +1 and −0.01 eV at 0. HSE06 wasn't run in that cell, and its energies at those charges are given the same changes.", "As the Fermi level rises through the gap, the defect's charge goes from +1 to 0. (+1/0) isn't settled: at a charge of 0, the study in r²SCAN, with self-interaction taken out, traps its electron, and the hybrid binds it less than that study does, and by under 0.6 eV if at all, starting from a structure from that study. It isn't known whether the defect can turn negative.", "Counting from the valence-band top, the study from r²SCAN's energies, in HSE06's gap of 5.31 eV on r²SCAN's structure, has (+1/0) at 5.00 eV. That study's energy at a charge of 0 isn't plain r²SCAN's, whose self-interaction tends to spread a carrier. The trapped electron's energy is taken from its orbital, as calculated in the same structure without that carrier. Not all of that study's levels are settled.", "At a charge of +1, it has 3 Y at 2.33 to 2.39 Å and 1 Sr at 2.82 Å, where O had 3 Y at 2.21 to 2.24 Å and 1 Sr at 2.75 Å.", "The defect's own relaxation in HSE06 gained 0.00 eV at +1. With self-interaction taken out, the study in r²SCAN traps an electron 0.31 eV from the conduction-band bottom, at a charge of 0. Methods can differ by half an eV or more on such a carrier, even on one structure.", "At a charge of −1 the extra electrons spread widely from each of the search's usual starting structures that settled in PBEsol, whose conduction band lies too low. So four distorted starting structures were relaxed again at a k-point where that band lies 0.69 eV higher. None gave a settled structure with those electrons localised in the gap. A DX centre isn't ruled out.", "The levels on the other sites are only for information, and are from r²SCAN's energies in the first supercell, counted from HSE06's valence-band top. On O1 it costs 0.06 eV more in mid-gap, and has (+1/0) at 4.95 eV. On O2 it costs 0.35 eV more in mid-gap, and has (+1/−1) unsettled at 5.10 eV. So a lower state on another site may have been missed.", "These further numbers aren't settled. A state at a charge of 0 isn't counted, since a carrier is bound less than in r²SCAN with its self-interaction taken out. If it is counted, then by HSE06's own states, at +1 and 0, (+1/0) lies 0.03 eV below the conduction-band bottom.", "No starting structure put a second electron into the first one's distortion, so a state with two may lie lower than any here, which would deepen its level or add one.", "HSE06 often makes so wide a gap too narrow, by a few tenths of an eV or, in the widest, by over 2 eV, so levels may lie further from one edge or both than is given, and one just inside the true gap may be missed."]}, "run_times": {"this_property": ["Our DFT code, r²SCAN single point (28 atoms, 24 k-points): 5 s on 16 vCPUs (AMD EPYC).", "Our DFT code, HSE06 single point with band energies (28 atoms, 12 k-points, bands at 5 k-points): 2.6 min on 16 vCPUs (AMD EPYC).", "Our DFT code, r²SCAN single point with band energies (28 atoms, 48 k-points, bands at 4 k-points): 25 s on 4 vCPUs (Intel Xeon 6975P-C).", "Our DFT code, r²SCAN DFPT Γ-point phonons, permittivity and Born charges with their ground state (28 atoms, 24 k-points, further k-points of its own for the field's response): 80 s on 16 vCPUs (AMD EPYC).", "pydefect, finite-size charge corrections, 55 runs: 2 to 8 s each on 4 vCPUs, summing to 3.3 min.", "Its runs, timed or not, include those on the perfect crystal, and the semilocal search for the defect's structures."]}}